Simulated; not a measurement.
{"formula": "La2In3Ga", "space_group": "Pmm2", "property": "optical response and colour of a metal", "method": {"name": "r²SCAN", "program": "dft", "known_error": "In our tests on 21 metals, its reflectance near 633 nm missed the measured one by 4 percentage points in the median, but by 19 to 28 in copper, TiN and AuAl₂, and in an earlier test by 38 in VN."}, "notes": ["The spectrum is that of independent particles, without local fields or spin–orbit coupling. The free electrons' damping isn't calculated, but taken as 0.1 eV. The transitions between bands are smeared by 0.1 eV, and their lifetimes, which would smooth peaks and dips, are left out.", "A reflectance is a flat surface's at normal incidence, and the colour is that of its mirror reflection in daylight. They and ε are means over polarisations. The film is free-standing and has that mean ε, and the sunlight is AM1.5G. The sphere is far smaller than the wavelength, and a value for a range is a mean over photon energy. The dip is the lowest clear local minimum from 390 to 750 nm, and its place is only rough.", "r²SCAN misplaces the f levels of La, so the transitions from or to them are unreliable.", "The lowest plasmon is taken as the first energy at which ε₁ rises through zero with an ε₂ under 2, or under 5 if that zero is sharp. The strongest peak of energy loss can lie far higher. Over 8 eV ε₁ often grazes zero, so the plasmon can be many eV wide, and another zero could have counted. Its energy hasn't been tested against measurement."], "caution": "The crystal's structure or ground state is in some doubt; see the notes after the results.", "values": {"unscreened_plasma_energy_of_free_electrons_eV": 3.5, "least_unscreened_plasma_energy_over_polarisations_eV": 3.06, "polarisation_of_plasmon_and_onset": "along b", "lowest_plasmon_eV": 11.86, "interband_onset_eV": null, "reflectance_percent": {"450 nm": 48, "550 nm": 43, "633 nm": 47, "650 nm": 47}, "permittivity_at_633_nm": {"ε1": 2.2, "ε2": 15}, "dip_in_reflectance": {"wavelength_nm": 510, "reflectance_percent": 42}, "interband_ε2": {"0.5 eV": 11, "0.75 eV": 9.2, "1 eV": 16, "1.25 eV": 28, "1.5 eV": 29, "2 eV": 15, "3 eV": 14, "5 eV": 8.5}, "colour_CIELAB": {"L*": 72, "a*": 5, "b*": -4, "C*": 6}, "sunlight_absorbed_by_an_opaque_piece_percent": 50, "daylight_through_a_10_nm_film_percent": 31, "width_of_hyperbolic_range_eV": 0.0, "absorption_of_a_small_sphere_in_water_um2_per_um3": {"400 to 700 nm": 15, "700 to 1350 nm": 5.0}, "mean_interband_ε2_from_800_to_2500_nm": 19}, "structure": {"cell": {"a": 4.524, "b": 4.65, "c": 8.065}, "sites": [["La", "1a", 0, 0, 0], ["La", "1b", 0, 0.5, 0.4821], ["In", "1c", 0.5, 0, 0.3166], ["In", "1c", 0.5, 0, 0.6584], ["In", "1d", 0.5, 0.5, 0.8368], ["Ga", "1d", 0.5, 0.5, 0.1607]], "relaxed_in": "r²SCAN", "starting_structure": "a calculated one from the Alexandria database"}, "ground_state": {"method": "r²SCAN", "program": "dft", "energy_above_hull_meV_per_atom": 39, "magnetic_order": "none"}, "notes_on_the_results": {"notes": ["The free electrons' plasma energy is 3.50 eV (3.1 along a, 3.9 along b and 3.5 along c). The plasmon is given for light polarised along b, where the crystal conducts best. That polarisation's ε₁ first rises through zero at 0.70 eV, but with an ε₂ of 13 that is too damped to count as a plasmon. The lowest zero that is sharp, or has little loss, is the plasmon at 11.86 eV.", "Up to 8 eV, the mean ε₂ of the transitions between bands has local peaks of 36 at 1.4 eV and 17 at 2.7 eV. For light polarised along b, the ε₂ of the transitions between bands is already over 1 at 0.3 eV, the lowest energy that is looked at, so no onset is given. A clear window, in which it stays under 1 just above the plasmon, is looked for only where the plasmon lies under 5 eV.", "At 633 nm, depending on the polarisation, it reflects 43% along a, 48% along b and 49% along c, a contrast of 6 points.", "The absorption of a small sphere of it in water has no strong, clear peak between 0.5 and 5 eV, but rises to 57 μm² per μm³ by 5 eV. The sphere's plasmon needs ε₁ near −3.5 and a small ε₂.", "From 2.76 eV to 3.82 eV, ε₁ is negative for one polarisation and positive for another, and that is the widest of several such stretches. But to count as hyperbolic it has to be larger in size than ε₂ in both, and no such range is 0.05 eV wide. Within that stretch it comes nearest at 3.20 eV, where ε is 3.2 + 12i along a, −2.1 + 13i along b and −2.8 + 14i along c.", "The remaining notes are on the crystal's structure and ground state.", "The crystal's relaxation moved far from the starting structure."]}, "run_times": {"this_property": ["r²SCAN single point with independent-particle optics (6 atoms, 336 k-points, 168-point k-mesh for the optics, 109 bands, k·p interpolation between the k-points): 1.7 min on 4 vCPUs (AMD EPYC)."]}}